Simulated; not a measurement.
{"conductor": "TaAs (TaAs type)", "space_group": "I4_1md (109)", "shape": "a free-standing (112) film whose faces are the two unlike sides of one cut, with the upper ending in Ta", "atoms_in_the_bare_cut's_repeat": "Ta16As16", "nominal_thickness_nm_at_r²SCAN's_lattice": 1.8, "series": ["The (112) films of TaAs (TaAs type) whose faces are the two unlike sides of one cut, with the upper ending in Ta", "Conductors' bare films of about 1.8 nm in thickness"], "about": "The ballistic conductance counts the channels that are open along the current, with the atoms at rest. It's the most that this perfect periodic structure could pass, with ideal contacts, and isn't a resistivity: a real line conducts far less once it's longer than a mean free path, and roughness can scatter its surface's states most.", "method": "Plane-wave PAW DFT in VASP, in r²SCAN, PBEsol, RPBE and PBEsol+SOC, at 450 eV, with the datasets As and Ta_pv, about 15 Å of vacuum and no dipole correction. The structure is r²SCAN's, and in PBEsol and RPBE it's scaled evenly to that method's own bulk volume, without being relaxed again. PBEsol+SOC adds spin–orbit coupling to PBEsol's converged potential from a run with no spin, without further self-consistency. The self-consistent run, which gives the work function, has a Gaussian smearing of 0.06 eV, and k-points that span 60 Å or more. In its fixed potential we took the bands and their slopes at 120 k-points in r²SCAN. Our own script then continued each level linearly across its cell of that mesh, found the chemical potential at 300 K, and averaged the number of open channels over the electrons' energies. The bulk's values are calculated likewise, along the same direction, with our tests' finer mesh and shorter step, which may still leave them a few per cent too high. The nominal thickness is that of a layer that holds the conductor's atoms at the bulk's mean volume for an atom. The excess energy is at 0 K, over as much of the bulk crystal as its atoms make. 1 fΩ m² is 10⁻¹⁵ Ω m², and one quantum is 77.5 µS.", "structure_found_by": "It's a flat cut through the crystal. It keeps r²SCAN's bulk lattice along its plane, in the shortest repeat. PBEsol relaxed all its atoms, both as cut and from a shaken start with no symmetry. The shaken one ended no lower, to within 9 meV, so r²SCAN then relaxed the other. Longer repeats and other packings weren't searched, so it needn't be the lowest form, and a real film might reconstruct or break up. r²SCAN's relaxation has 0.1 eV of smearing, and k-points that span 40 Å or more. With those it also tried a start with parallel moments and one with mixed signs. The cell is 0.147 eV lower with moments, so it was relaxed again with them, and the other methods start from those. Each method's final run also started from larger moments, whose state is taken, with no further relaxation, if it's over 3 meV lower. Another magnetic order may be lower still.", "tests": "Our sums gave free electrons' exact conductance within 1% in one, two and three dimensions, but they can miscount at a node or a small gap, usually upwards, unless the mesh there is very fine. Several metals' bulk conductances are within about 1% of those that a second code, our DFT code, gave by another method, and CoSi's and CuAl2's within 3%. A finer mesh moved most tested bulks' by at most about 1%. In seven films, of Cu, Ru, Mo, NiAl, MoP, CoSi and NbAs, a cutoff of 600 eV, 5 Å more vacuum, denser k-points or a finer mesh for the bands moved r²SCAN's conductance by at most 1.1%, its excess energy by 0.4% and its work function by 0.03 eV (0.7%). ", "lab_check": "The conductance hasn't been checked against measurements. The work functions missed our check, on 24 clean faces of ten elements, in films of 1.5 nm or more, against Derry, Kern and Worth's recommended values (as arXiv:1902.07811 quotes them). On average r²SCAN's were 0.28 eV (5.9%) off, PBEsol's 0.20 eV (4.2%) and RPBE's 0.41 eV (8.7%), mostly too low, where our mark was 5%. Their changes between faces were 38 to 43% off, against a mark of 35%, though about 89% had the right sign.", "doubts": ["Some of these results are doubtful; see the notes after them."], "results": {"r²SCAN": {"ballistic_conductance_along": {"[1-10]": {"in_quanta_of_2e2_over_h_per_nm_of_width": 1.58, "per_area_of_the_cross_section_per_fOhm_m2": 0.0679, "the_bulk's_per_fOhm_m2": 0.0411, "over_the_bulk's": 1.65, "quanta_with_the_chemical_potential_shifted_by_eV": {"-0.2": 2.87, "-0.1": 1.68, "+0.1": 3.19, "+0.2": 3.59}, "percent_in_the_up_spin": 58, "conductivity_over_the_bulk's_if_all_states_had_one_lifetime": 0.509}, "[11-1]": {"in_quanta_of_2e2_over_h_per_nm_of_width": 1.36, "per_area_of_the_cross_section_per_fOhm_m2": 0.0587, "the_bulk's_per_fOhm_m2": 0.0241, "over_the_bulk's": 2.43, "quanta_with_the_chemical_potential_shifted_by_eV": {"-0.2": 2.44, "-0.1": 1.3, "+0.1": 2.76, "+0.2": 3.56}, "percent_in_the_up_spin": 50, "conductivity_over_the_bulk's_if_all_states_had_one_lifetime": 0.926}}, "density_of_states_at_the_chemical_potential_per_eV_and_atom_of_the_conductor": 0.201, "the_bulk's_density_of_states": 0.0314, "mean_of_the_two_faces'_work_functions_eV": 4.18, "excess_energy_eV_per_atom": 0.234, "excess_energy_per_nominal_surface_J_m2": 1.94, "moments_in_the_atoms'_spheres_muB": {"least": -0.02, "most": 0.57, "sum": 2.3}}, "PBEsol": {"lengths_scaled_by": 0.994, "ballistic_conductance_along": {"[1-10]": {"in_quanta_of_2e2_over_h_per_nm_of_width": 3.43, "per_area_of_the_cross_section_per_fOhm_m2": 0.148, "the_bulk's_per_fOhm_m2": 0.0407, "over_the_bulk's": 3.65, "quanta_with_the_chemical_potential_shifted_by_eV": {"-0.2": 2.88, "-0.1": 4.35, "+0.1": 2.82, "+0.2": 3.23}, "conductivity_over_the_bulk's_if_all_states_had_one_lifetime": 1.04}, "[11-1]": {"in_quanta_of_2e2_over_h_per_nm_of_width": 4.11, "per_area_of_the_cross_section_per_fOhm_m2": 0.178, "the_bulk's_per_fOhm_m2": 0.0245, "over_the_bulk's": 7.26, "quanta_with_the_chemical_potential_shifted_by_eV": {"-0.2": 2.9, "-0.1": 4.06, "+0.1": 4.32, "+0.2": 3.02}, "conductivity_over_the_bulk's_if_all_states_had_one_lifetime": 3.65}}, "density_of_states_at_the_chemical_potential_per_eV_and_atom_of_the_conductor": 0.527, "the_bulk's_density_of_states": 0.0321, "mean_of_the_two_faces'_work_functions_eV": 4.23, "excess_energy_eV_per_atom": 0.255, "excess_energy_per_nominal_surface_J_m2": 2.14, "moments_in_the_atoms'_spheres_muB": "none"}, "RPBE": {"lengths_scaled_by": 1.0099, "ballistic_conductance_along": {"[1-10]": {"in_quanta_of_2e2_over_h_per_nm_of_width": 2.85, "per_area_of_the_cross_section_per_fOhm_m2": 0.121, "the_bulk's_per_fOhm_m2": 0.0408, "over_the_bulk's": 2.97, "quanta_with_the_chemical_potential_shifted_by_eV": {"-0.2": 1.9, "-0.1": 2.38, "+0.1": 3.16, "+0.2": 2.98}, "percent_in_the_up_spin": 42, "conductivity_over_the_bulk's_if_all_states_had_one_lifetime": 0.933}, "[11-1]": {"in_quanta_of_2e2_over_h_per_nm_of_width": 3.9, "per_area_of_the_cross_section_per_fOhm_m2": 0.166, "the_bulk's_per_fOhm_m2": 0.0245, "over_the_bulk's": 6.78, "quanta_with_the_chemical_potential_shifted_by_eV": {"-0.2": 2.67, "-0.1": 3.19, "+0.1": 3.55, "+0.2": 3.09}, "percent_in_the_up_spin": 45, "conductivity_over_the_bulk's_if_all_states_had_one_lifetime": 3.43}}, "density_of_states_at_the_chemical_potential_per_eV_and_atom_of_the_conductor": 0.498, "the_bulk's_density_of_states": 0.0355, "mean_of_the_two_faces'_work_functions_eV": 4.03, "excess_energy_eV_per_atom": 0.203, "excess_energy_per_nominal_surface_J_m2": 1.65, "moments_in_the_atoms'_spheres_muB": {"least": -0.01, "most": 0.47, "sum": 1.08}}, "PBEsol+SOC": {"lengths_scaled_by": 0.994, "ballistic_conductance_along": {"[1-10]": {"in_quanta_of_2e2_over_h_per_nm_of_width": 3.29, "per_area_of_the_cross_section_per_fOhm_m2": 0.143, "the_bulk's_per_fOhm_m2": 0.0314, "over_the_bulk's": 4.54, "quanta_with_the_chemical_potential_shifted_by_eV": {"-0.2": 2.77, "-0.1": 3.9, "+0.1": 2.82, "+0.2": 2.81}, "conductivity_over_the_bulk's_if_all_states_had_one_lifetime": 1.81}, "[11-1]": {"in_quanta_of_2e2_over_h_per_nm_of_width": 3.41, "per_area_of_the_cross_section_per_fOhm_m2": 0.148, "the_bulk's_per_fOhm_m2": 0.0214, "over_the_bulk's": 6.9, "quanta_with_the_chemical_potential_shifted_by_eV": {"-0.2": 2.68, "-0.1": 3.69, "+0.1": 3.07, "+0.2": 2.72}, "conductivity_over_the_bulk's_if_all_states_had_one_lifetime": 4.12}}, "density_of_states_at_the_chemical_potential_per_eV_and_atom_of_the_conductor": 0.488, "the_bulk's_density_of_states": 0.038}}, "agreement_on_the_conductance_per_area": {"[1-10]": {"range_across_methods_as_percent_of_their_mean": 67, "it_is": "above the bulk's in every method"}, "[11-1]": {"range_across_methods_as_percent_of_their_mean": 87, "it_is": "above the bulk's in every method"}}, "inside_the_film": {"about": "In r²SCAN. The shares of the conductance along [1-10] weigh each state by its projections on the atoms' spheres, which favour d orbitals.", "layers": 16, "spacings_of_the_top_layers_in_the_bulk_and_here_A": [[0.372, -0.163], [1.878, 2.067], [0.372, 0.554]], "percent_of_the_conductance_by_layer_from_the_top": [["Ta2", 30.7], ["As2", 2.8], ["Ta2", 13.1], ["As2", 2.1], ["Ta2", 8.5], ["As2", 1.3], ["Ta2", 5.4], ["As2", 0.8], ["Ta2", 4.7], ["As2", 0.6], ["Ta2", 4.5], ["As2", 0.8], ["Ta2", 5.4], ["As2", 1.2], ["Ta2", 16.5], ["As2", 1.7]]}, "structure_in_r²SCAN": {"repeat_A": [[4.8713, 0.0, 0.0], [0.0, 6.3454, 0.0]], "currents'_directions": {"[1-10]": [1.0, 0.0, 0.0], "[11-1]": [0.0, -1.0, 0.0]}, "atoms_A": [["As", 1.359, 3.827, 7.331], ["As", -0.141, 0.655, 7.331], ["Ta", 3.768, 2.954, 8.0], ["Ta", 2.321, 6.127, 8.0], ["As", 3.646, 4.833, 9.764], ["As", 2.443, 1.661, 9.764], ["Ta", 1.214, 3.929, 10.046], ["Ta", 0.004, 0.756, 10.046], ["As", 1.215, 5.755, 11.976], ["As", 0.003, 2.582, 11.976], ["Ta", 3.651, 4.851, 12.372], ["Ta", 2.439, 1.679, 12.372], ["As", 3.655, 0.333, 14.244], ["As", 2.435, 3.506, 14.244], ["Ta", 1.216, 5.785, 14.597], ["Ta", 0.001, 2.613, 14.597], ["As", 1.22, 1.269, 16.476], ["As", -0.002, 4.442, 16.476], ["Ta", 3.651, 0.375, 16.869], ["Ta", 2.438, 3.548, 16.869], ["As", 3.646, 2.206, 18.769], ["As", 2.443, 5.379, 18.769], ["Ta", 1.213, 1.306, 19.076], ["Ta", 0.005, 4.479, 19.076], ["As", 1.243, 3.14, 20.911], ["As", -0.025, -0.033, 20.911], ["Ta", 3.666, 2.255, 21.465], ["Ta", 2.423, 5.428, 21.465], ["As", 3.611, 4.09, 23.533], ["As", 2.478, 0.918, 23.533], ["Ta", 1.148, 3.186, 23.369], ["Ta", 0.07, 0.013, 23.369]], "their_moments_muB": [-0.01, -0.01, 0.46, 0.46, -0.01, -0.01, 0.03, 0.03, 0.0, 0.0, 0.04, 0.04, 0.0, 0.0, 0.01, 0.01, 0.0, 0.0, 0.01, 0.01, 0.0, 0.0, 0.01, 0.01, 0.0, 0.0, 0.02, 0.02, -0.02, -0.02, 0.57, 0.57]}, "notes_on_the_results": {"doubts": ["It has moments in r²SCAN, unlike the bulk in these runs. r²SCAN tends to overestimate a metal's moments, so they may be too large or spurious.", "The methods differ by over half on the largest moment, which is part of their spread.", "PBEsol's state has some spin, which PBEsol+SOC leaves out, so their difference needn't have the size, or even the sign, of spin–orbit coupling's own effect.", "In r²SCAN the conductance changes by over half within 0.1 eV of the chemical potential, so a small error in the levels would move it much."]}, "run_times": ["r²SCAN relaxation of a bulk crystal, in VASP, 2 runs (4 atoms): 40 to 210 s each on 16 vCPUs (AMD EPYC, Intel Xeon).", "r²SCAN bands of a bulk crystal, in VASP (4 atoms): 4,502 s on 32 vCPUs (Intel Xeon).", "PBEsol relaxation of a bulk crystal, in VASP, 2 runs (4 atoms): 20 to 116 s each on 16 vCPUs (AMD EPYC).", "PBEsol bands of a bulk crystal, in VASP (4 atoms): 2,964 s on 32 vCPUs (AMD EPYC).", "RPBE relaxation of a bulk crystal, in VASP, 2 runs (4 atoms): 23 to 119 s each on 16 vCPUs (AMD EPYC).", "RPBE bands of a bulk crystal, in VASP (4 atoms): 3,345 s on 32 vCPUs (AMD EPYC).", "PBEsol bands with spin–orbit coupling of a bulk crystal, in VASP (4 atoms): 20,873 s on 32 vCPUs (Intel Xeon).", "PBEsol relaxation of a film, in VASP, 2 runs (32 atoms): 1,200 to 1,950 s each on 32 vCPUs (AMD EPYC, Intel Xeon).", "r²SCAN relaxation of a film, in VASP, 2 runs (32 atoms): 5,097 to 6,617 s each on 32 vCPUs (AMD EPYC).", "r²SCAN single point of a film, in VASP, 3 runs (32 atoms): 2,238 to 4,650 s each on 32 vCPUs (AMD EPYC).", "r²SCAN bands of a film, in VASP (32 atoms): 18,562 s on 32 vCPUs (Intel Xeon).", "r²SCAN single point of a bulk crystal, in VASP (4 atoms): 660 s on 16 vCPUs (Intel Xeon).", "PBEsol bands of a film, in VASP (32 atoms): 7,427 s on 32 vCPUs (AMD EPYC).", "PBEsol single point of a film, in VASP (32 atoms): 3,284 s on 32 vCPUs (AMD EPYC).", "PBEsol single point of a bulk crystal, in VASP (4 atoms): 321 s on 16 vCPUs (AMD EPYC).", "RPBE bands of a film, in VASP (32 atoms): 6,162 s on 32 vCPUs (Intel Xeon).", "RPBE single point of a film, in VASP (32 atoms): 1,542 s on 32 vCPUs (AMD EPYC).", "RPBE single point of a bulk crystal, in VASP (4 atoms): 257 s on 16 vCPUs (AMD EPYC).", "PBEsol bands with spin–orbit coupling of a film, in VASP (32 atoms): 8,903 s on 32 vCPUs (Intel Xeon)."]}